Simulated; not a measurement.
{"formula": "Na2UB2O7", "space_group": "C2/c", "property": "refractive index and optical absorption", "method": {"name": "r²SCAN by independent particles, moved to HSE06's gap, without excitons, local fields, phonons or spin–orbit coupling", "program": "dft", "known_error": "In our tests on 54 crystals with direct gaps over 1.2 eV, it missed the refractive index measured below the gap by 3% on average, while Abbe numbers were about a quarter too high, and absorption near the edge was often only half the measured."}, "notes": ["The onsets share the error of HSE06's gap.", "The remaining notes are on the crystal's structure and ground state.", "Where empty 5f levels set the gap, that in r²SCAN can be far narrower than a hybrid functional's, and we haven't tested it against measurement.", "With spin–orbit coupling a gap in r²SCAN is usually too narrow, so it needn't be nearer the real one than the gap without."], "caution": "Some of these results are doubtful; see the notes after them.", "values": {"refractive_index_at_long_wavelengths": 1.73, "electronic_permittivity": 3.01, "refractive_index_at_589_nm": 1.76, "refractive_index_at_589_nm_by_polarisation": {"at 5° from a": 1.71, "along b": 1.78, "nearly perpendicular to the ab plane": 1.8}, "birefringence_at_long_wavelengths": 0.096, "birefringence_at_589_nm": 0.096, "abbe_number": 36, "onset_of_direct_absorption_at_1_per_μm_eV": 4.56, "onset_above_band_gap_eV": 0.5, "onset_of_direct_absorption_at_10_per_μm_eV": 5.02, "direct_absorption_at_589_nm_per_μm": 0, "efficiency_of_an_ideal_solar_cell_0.5_μm_thick_by_direct_absorption_percent": 0.0}, "structure": {"cell": {"a": 11.518, "b": 5.017, "c": 10.866, "beta": 108.45}, "sites": [["Na", "8f", 0.0987, 0.253, 0.6682], ["U", "4c", 0.25, 0.25, 0], ["B", "8f", 0.0713, 0.2476, 0.3653], ["O", "4e", 0, 0.122, 0.25], ["O", "8f", 0.0912, 0.486, 0.87], ["O", "8f", 0.118, 0.0866, 0.4707], ["O", "8f", 0.2159, 0.3555, 0.1472]], "relaxed_in": "r²SCAN", "starting_structure": "a guess, made by putting other elements into another crystal's structure, and relaxing or resizing it with learned potentials"}, "ground_state": {"method": "r²SCAN", "program": "dft", "energy_above_hull_meV_per_atom": 0, "magnetic_order": "none"}, "notes_on_the_results": {"notes": ["Every transition is moved up by 1.74 eV, which makes the least direct gap 4.06 eV, as in HSE06. That is also its band gap.", "The transition across r²SCAN's least direct gap, at Γ, is forbidden or nearly so: its Kane energy 2|p|²/m is under 0.01 eV. No transition at that point up to 3.0 eV higher has a mean Kane energy of 1 eV.", "Direct absorption that is under 1 per μm, but can still matter in a thick piece, begins at the least direct gap of 4.06 eV.", "Some polarisation reaches 1 per μm at 4.44 eV, and at 4.81 eV all of them do, a spread of 0.38 eV. The first polarisation lies along b and the last at 32° from c, 90° apart.", "Up to 11 eV, the mean ε₂, smoothed by 0.1 eV, has peaks of 2.1 at 5.6 eV and 1.5 at 7.2 eV.", "With an empty 5f shell, the real absorption can begin far under HSE06's gap. UO₃'s begins about 1 eV under it (Wei et al., Chem. Sci. 16, 6744, 2025), and uranyl salts absorb from 2.5 eV (Skrodzki et al., Sci. Rep. 8, 11629, 2018), though our HSE06 gives UO₂F₂ a gap of 5.0 eV. If p, d or f levels of uranium form a band edge, spin–orbit coupling mixes them, which can brighten a weak or forbidden transition, though not one that parity forbids, and can shrink the spread between polarisations. r²SCAN misplaces the f levels of uranium, so the transitions from or to them are unreliable.", "Spin–orbit coupling, which is left out, narrows the least direct gap by 0.18 eV, and may move the onsets by as much.", "A uranyl group also absorbs light from about 2.5 eV (Skrodzki et al., 2018, Sci. Rep. 8, 11629), by an excitation within the group, which a band gap leaves out."]}, "run_times": {"this_property": ["HSE06 single point with band energies (24 atoms, 36 k-points, bands at 3 k-points): 2.2 min on 16 vCPUs (Intel Xeon).", "r²SCAN single point with independent-particle optics (24 atoms, 64 k-points, 171 bands, k·p interpolation between the k-points): 99 s on 4 vCPUs (Intel Xeon).", "r²SCAN single point with independent-particle optics (24 atoms, 64 k-points, 1 k-point for the optics, 58 empty bands): 41 s on 4 vCPUs (Intel Xeon).", "Together these used 45 vCPU-minutes."]}}